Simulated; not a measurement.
{"series": "The ions of CrO2HX, in the gas", "what_changes": "the ligand X", "about": "These values are gathered from the members' own records, and the series may have further members that aren't given here. A pair of members is compared in the methods that have both. The methods disagree on it if two put it in opposite orders, each by more than any stated margin, and it's otherwise too close to tell if one is within that margin. Signs are counted likewise. A percentage is null where the mean size is within the margin. Agreement between methods doesn't show that they're right.", "quantities": [{"quantity": "the vertical ionisation energy, in eV", "methods_and_checks": ["Single points in PySCF, in a triple-zeta basis with diffuse functions (quadruple zeta for CCSD(T)), on ωB97X-D3(BJ) structures, with a shared spin–orbit shift and, unless the value is vertical, zero-point energy. A member may never have been made. The check that follows covers only the members that are marked as within it. On 24 measured vertical ionisation energies of transition metals' compounds (d⁰ and d¹⁰ halides and oxides, metallocenes and two carbonyls), ωB97M-V is off by a mean of 0.22 eV (2.3%), which passes the limit of 5% that was set beforehand, as do its trends."], "members": [{"member": "CrO2HEt (X = Et)", "note": "CrO2HEt has 1 further Cr–H contact at a bonding distance (1.84 Å). The double hybrid lies 2.50 eV outside the other functionals' range for this value. Either side may be wrong, as where one determinant describes a species badly. In the reference determinant of B2GP-PLYP-D3(BJ), CrO2HEt⁺ at the neutral's structure is a mixture of spins (⟨S²⟩ is 1.81, against 0.75 for a pure doublet), which makes B2GP-PLYP-D3(BJ) less sure.", "ωB97M-V": 10.59, "PBE0-D3(BJ)": 10.51, "r²SCAN-D4": 10.38, "B2GP-PLYP-D3(BJ)": 13.1, "CCSD(T)": 10.51}, {"member": "CrO2H(NMe2) (X = NMe2, dimethylamido)", "note": "ωB97M-V is 0.53 eV from CCSD(T) for this value, so the main value is unsure. CCSD(T) is unsure, since its triples move it by 0.65 eV for this value. Its own record has more doubts.", "ωB97M-V": 9.99, "PBE0-D3(BJ)": 9.91, "r²SCAN-D4": 9.83, "B2GP-PLYP-D3(BJ)": 10.07, "CCSD(T)": 10.53}, {"member": "CrO2H(OiPr) (X = OiPr, isopropoxo)", "note": "The double hybrid lies 3.15 eV outside the other functionals' range for this value. Either side may be wrong, as where one determinant describes a species badly. In the reference determinant of CCSD(T), CrO2H(OiPr)⁺ at the neutral's structure is a mixture of spins (⟨S²⟩ is 1.20, against 0.75 for a pure doublet), which makes CCSD(T) and B2GP-PLYP-D3(BJ) less sure. Its own record has more doubts.", "ωB97M-V": 11.16, "PBE0-D3(BJ)": 10.84, "r²SCAN-D4": 10.56, "B2GP-PLYP-D3(BJ)": 14.31, "CCSD(T)": 11.48}], "agreement": {"margin": 0.05, "all methods": {"on_each_member's_sign": {"agree": 3, "disagree": 0}, "on_each_pair's_order": {"agree": 2, "disagree": 0, "too_close_to_tell": 1}}, "PBE0-D3(BJ) against ωB97M-V": {"on_each_member's_sign": {"agree": 3, "disagree": 0}, "on_each_pair's_order": {"agree": 3, "disagree": 0}, "mean_difference": -0.16, "mean_absolute_difference_as_percent_of_the_mean_size": 1.5, "mean_absolute_difference_in_changes_between_members_as_percent_of_their_mean_size": 20.5}, "r²SCAN-D4 against ωB97M-V": {"on_each_member's_sign": {"agree": 3, "disagree": 0}, "on_each_pair's_order": {"agree": 3, "disagree": 0}, "mean_difference": -0.323, "mean_absolute_difference_as_percent_of_the_mean_size": 3.1, "mean_absolute_difference_in_changes_between_members_as_percent_of_their_mean_size": 37.6}, "B2GP-PLYP-D3(BJ) against ωB97M-V": {"on_each_member's_sign": {"agree": 3, "disagree": 0}, "on_each_pair's_order": {"agree": 3, "disagree": 0}, "mean_difference": 1.91, "mean_absolute_difference_as_percent_of_the_mean_size": 18.1, "mean_absolute_difference_in_changes_between_members_as_percent_of_their_mean_size": 262.4}, "CCSD(T) against ωB97M-V": {"on_each_member's_sign": {"agree": 3, "disagree": 0}, "on_each_pair's_order": {"agree": 2, "disagree": 0, "too_close_to_tell": 1}, "mean_difference": 0.26, "mean_absolute_difference_as_percent_of_the_mean_size": 3.0, "mean_absolute_difference_in_changes_between_members_as_percent_of_their_mean_size": 53.0}}}, {"quantity": "the adiabatic ionisation energy, in eV", "methods_and_checks": ["Single points in PySCF, in a triple-zeta basis with diffuse functions (quadruple zeta for CCSD(T)), on ωB97X-D3(BJ) structures, with a shared spin–orbit shift and, unless the value is vertical, zero-point energy. A member may never have been made. Each ion has the lowest form that any start reached. Other isomers weren't searched for, and may lie lower. The check that follows covers only the members that are marked as within it. On 23 measured adiabatic ionisation energies of transition metals' compounds (small oxides, carbonyls, Cp compounds and three monofluorides), ωB97M-V is off by a mean of 0.22 eV (2.9%), which passes the limit of 5% that was set beforehand, as do its trends."], "members": [{"member": "CrO2HEt (X = Et)", "note": "CrO2HEt has 1 further Cr–H contact at a bonding distance (1.84 Å). CrO2HEt⁺ has 1 stretched or broken Cr–H bond (2.52 Å) and 1 new O–H contact at a bonding distance (0.97 Å). So this value isn't comparable with an intact ion's. ωB97M-V is 0.63 eV from CCSD(T) for this value, so the main value is unsure. CCSD(T) is unsure, since its triples move it by 0.90 eV for this value. Its own record has more doubts.", "ωB97M-V": 6.71, "PBE0-D3(BJ)": 6.76, "r²SCAN-D4": 7.2, "B2GP-PLYP-D3(BJ)": 8.6, "CCSD(T)": 7.35}, {"member": "CrO2H(NMe2) (X = NMe2, dimethylamido)", "note": "CrO2H(NMe2)⁺ has 1 stretched or broken Cr–H bond (2.54 Å) and 1 new O–H contact at a bonding distance (0.97 Å). So this value isn't comparable with an intact ion's. ωB97M-V is 0.93 eV from CCSD(T) for this value, so the main value is unsure. CCSD(T) is unsure, since its triples move it by 1.35 eV for this value. Its own record has more doubts.", "ωB97M-V": 6.57, "PBE0-D3(BJ)": 6.56, "r²SCAN-D4": 7.16, "B2GP-PLYP-D3(BJ)": 8.62, "CCSD(T)": 7.5}, {"member": "CrO2H(OiPr) (X = OiPr, isopropoxo)", "note": "CrO2H(OiPr)⁺ has 1 stretched or broken Cr–H bond (2.47 Å) and 1 new O–H contact at a bonding distance (0.97 Å). So this value isn't comparable with an intact ion's. ωB97M-V is 0.55 eV from CCSD(T) for this value, so the main value is unsure. CCSD(T) is unsure, since its triples move it by 0.71 eV for this value. Its own record has more doubts.", "ωB97M-V": 7.28, "PBE0-D3(BJ)": 7.21, "r²SCAN-D4": 7.54, "B2GP-PLYP-D3(BJ)": 9.7, "CCSD(T)": 7.82}], "agreement": {"margin": 0.05, "all methods": {"on_each_member's_sign": {"agree": 3, "disagree": 0}, "on_each_pair's_order": {"agree": 2, "disagree": 1}}, "PBE0-D3(BJ) against ωB97M-V": {"on_each_member's_sign": {"agree": 3, "disagree": 0}, "on_each_pair's_order": {"agree": 3, "disagree": 0}, "mean_difference": -0.01, "mean_absolute_difference_as_percent_of_the_mean_size": 0.6, "mean_absolute_difference_in_changes_between_members_as_percent_of_their_mean_size": 16.9}, "r²SCAN-D4 against ωB97M-V": {"on_each_member's_sign": {"agree": 3, "disagree": 0}, "on_each_pair's_order": {"agree": 2, "disagree": 0, "too_close_to_tell": 1}, "mean_difference": 0.447, "mean_absolute_difference_as_percent_of_the_mean_size": 6.5, "mean_absolute_difference_in_changes_between_members_as_percent_of_their_mean_size": 46.5}, "B2GP-PLYP-D3(BJ) against ωB97M-V": {"on_each_member's_sign": {"agree": 3, "disagree": 0}, "on_each_pair's_order": {"agree": 2, "disagree": 0, "too_close_to_tell": 1}, "mean_difference": 2.12, "mean_absolute_difference_as_percent_of_the_mean_size": 30.9, "mean_absolute_difference_in_changes_between_members_as_percent_of_their_mean_size": 74.6}, "CCSD(T) against ωB97M-V": {"on_each_member's_sign": {"agree": 3, "disagree": 0}, "on_each_pair's_order": {"agree": 2, "disagree": 1}, "mean_difference": 0.703, "mean_absolute_difference_as_percent_of_the_mean_size": 10.3, "mean_absolute_difference_in_changes_between_members_as_percent_of_their_mean_size": 54.9}}}, {"quantity": "the adiabatic electron affinity, in eV", "methods_and_checks": ["Single points in PySCF, in a triple-zeta basis with diffuse functions (quadruple zeta for CCSD(T)), on ωB97X-D3(BJ) structures, with a shared spin–orbit shift and, unless the value is vertical, zero-point energy. A member may never have been made. Each ion has the lowest form that any start reached. Other isomers weren't searched for, and may lie lower. The check that follows covers only the members that are marked as within it. On 36 measured adiabatic electron affinities of transition metals' compounds (mostly oxides and carbonyls, with only two halides), ωB97M-V is off by a mean of 0.20 eV (9.8%), which passes the limit of 12% that was set beforehand, as do its trends."], "members": [{"member": "CrO2HEt (X = Et)", "note": "CrO2HEt has 1 further Cr–H contact at a bonding distance (1.84 Å). CrO2HEt⁻ has 1 stretched or broken Cr–H bond (3.13 Å). So this value isn't comparable with an intact ion's. ωB97M-V is 0.50 eV from CCSD(T) for this value, so the main value is unsure. The double hybrid lies 0.84 eV outside the other functionals' range for this value. Either side may be wrong, as where one determinant describes a species badly. Its own record has more doubts.", "ωB97M-V": 2.85, "PBE0-D3(BJ)": 2.68, "r²SCAN-D4": 2.36, "B2GP-PLYP-D3(BJ)": 1.53, "CCSD(T)": 2.35}, {"member": "CrO2H(NMe2) (X = NMe2, dimethylamido)", "note": "ωB97M-V is 0.55 eV from CCSD(T) for this value, so the main value is unsure. CCSD(T) is unsure, since its triples move it by 0.61 eV for this value. Its own record has more doubts.", "ωB97M-V": 2.24, "PBE0-D3(BJ)": 2.1, "r²SCAN-D4": 1.75, "B2GP-PLYP-D3(BJ)": 0.78, "CCSD(T)": 1.69}, {"member": "CrO2H(OiPr) (X = OiPr, isopropoxo)", "note": "ωB97M-V is 0.48 eV from CCSD(T) for this value, so the main value is unsure. CCSD(T) is unsure, since its triples move it by 0.60 eV for this value. Its own record has more doubts.", "ωB97M-V": 2.8, "PBE0-D3(BJ)": 2.67, "r²SCAN-D4": 2.29, "B2GP-PLYP-D3(BJ)": 1.44, "CCSD(T)": 2.32}], "agreement": {"margin": 0.05, "all methods": {"on_each_member's_sign": {"agree": 3, "disagree": 0}, "on_each_pair's_order": {"agree": 2, "disagree": 0, "too_close_to_tell": 1}}, "PBE0-D3(BJ) against ωB97M-V": {"on_each_member's_sign": {"agree": 3, "disagree": 0}, "on_each_pair's_order": {"agree": 2, "disagree": 0, "too_close_to_tell": 1}, "mean_difference": -0.147, "mean_absolute_difference_as_percent_of_the_mean_size": 5.6, "mean_absolute_difference_in_changes_between_members_as_percent_of_their_mean_size": 6.6}, "r²SCAN-D4 against ωB97M-V": {"on_each_member's_sign": {"agree": 3, "disagree": 0}, "on_each_pair's_order": {"agree": 2, "disagree": 0, "too_close_to_tell": 1}, "mean_difference": -0.497, "mean_absolute_difference_as_percent_of_the_mean_size": 18.9, "mean_absolute_difference_in_changes_between_members_as_percent_of_their_mean_size": 3.3}, "B2GP-PLYP-D3(BJ) against ωB97M-V": {"on_each_member's_sign": {"agree": 3, "disagree": 0}, "on_each_pair's_order": {"agree": 2, "disagree": 0, "too_close_to_tell": 1}, "mean_difference": -1.38, "mean_absolute_difference_as_percent_of_the_mean_size": 52.5, "mean_absolute_difference_in_changes_between_members_as_percent_of_their_mean_size": 23.0}, "CCSD(T) against ωB97M-V": {"on_each_member's_sign": {"agree": 3, "disagree": 0}, "on_each_pair's_order": {"agree": 2, "disagree": 0, "too_close_to_tell": 1}, "mean_difference": -0.51, "mean_absolute_difference_as_percent_of_the_mean_size": 19.4, "mean_absolute_difference_in_changes_between_members_as_percent_of_their_mean_size": 11.5}}}, {"quantity": "the peak of the total cross section for ionisation by electrons, in Å²", "methods_and_checks": ["The binary-encounter-Bethe (BEB) model, on PySCF's Hartree–Fock orbitals with its threshold moved to DFT's ionisation energy, or on G₀W₀'s levels from ωB97X-D3(BJ). Both have core potentials beyond Ne. On 1 measured peak cross section of a transition metal's compound, BEB on Hartree–Fock's levels is off by 0.30 Å² (2.0%), but that is too few to judge."], "members": [{"member": "CrO2HEt (X = Et)", "note": "CrO2HEt has 1 further Cr–H contact at a bonding distance (1.84 Å).", "BEB on Hartree–Fock's levels": 10.9, "BEB on G₀W₀'s levels": 12.7}, {"member": "CrO2H(NMe2) (X = NMe2, dimethylamido)", "BEB on Hartree–Fock's levels": 12.7, "BEB on G₀W₀'s levels": 14.9}, {"member": "CrO2H(OiPr) (X = OiPr, isopropoxo)", "BEB on Hartree–Fock's levels": 14.4, "BEB on G₀W₀'s levels": 16.5}], "agreement": {"BEB on G₀W₀'s levels against BEB on Hartree–Fock's levels": {"on_each_member's_sign": {"agree": 3, "disagree": 0}, "on_each_pair's_order": {"agree": 3, "disagree": 0}, "mean_difference": 2.03, "mean_absolute_difference_as_percent_of_the_mean_size": 16.1, "mean_absolute_difference_in_changes_between_members_as_percent_of_their_mean_size": 11.4}}}, {"quantity": "the mean static electronic polarisability, in Å³", "methods_and_checks": ["ωB97M-V without its VV10 term, in PySCF, with all electrons in x2c-TZVPPall and diffuse functions. The polarisability is the electronic part alone, from the dipole in small static fields. The check that follows covers only the members that are marked as within it. On 16 measured polarisabilities (of hydrides, halides, three metallocenes and OsO4), ωB97M-V is off by a mean of 0.31 Å³ (3.6%), which passes the limit of 6% that was set beforehand, as do its trends."], "members": [{"member": "CrO2HEt (X = Et)", "note": "CrO2HEt has 1 further Cr–H contact at a bonding distance (1.84 Å).", "ωB97M-V": 9.76}, {"member": "CrO2H(NMe2) (X = NMe2, dimethylamido)", "ωB97M-V": 11.7}, {"member": "CrO2H(OiPr) (X = OiPr, isopropoxo)", "ωB97M-V": 12.2}]}]}